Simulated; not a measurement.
{"formula": "Pr3SbO7", "space_group": "Cmcm", "property": "orbital make-up of the electronic states", "method": {"name": "r²SCAN, with Löwdin's projections of the states", "program": "our DFT code", "known_error": "In our tests on 61 crystals, our DFT code and VASP agreed within 0.05 eV on a centre and 1 point on a share nine times in ten, but another choice of orbitals often changes a share by 10 to 60% of itself, and typically moves a centre by 0.1 eV, or by 0.3 for an early metal's d and 0.7 for a metal's p."}, "notes": ["Our DFT code projects the states on free atoms' orbitals, made orthogonal by Löwdin's method, and our own script averages over energy, so counts and shares are approximate.", "A shell's centre is the mean energy of the middle 80% of its filled states, over all its element's atoms, and its marks are the means around their 10% and 90% points. Its count includes its share of the bonds, so a formally empty shell has one too.", "What a shell has below the lowest energy that is counted, as in the 2s bands of N, O and F, is left out, so its count can be short.", "Energies are from the valence-band top, and states are counted down to −12 eV, or −17 for Sb 5s. A shell may have gaps between its marks, so its centre is a mean and needn't be a level. Weight in a distant band can pull a mark far out, and the centre too.", "The shares of the highest filled and the lowest empty state are means over any states that are degenerate with them. Those within 0.3 eV can differ, since a flatter band nearby can outweigh that state.", "The rest of the states lies in shells that aren't named, such as most elements' outer s, or in no orbital, as between the atoms. Most metals' empty p shells aren't projected on, so their neighbours' counts and shares take in part of that weight.", "The d shell of Pr is wide enough to take in part of the neighbours' states, so its weight in the filled states can be too high.", "These states are calculated without spin–orbit coupling, which would split Sb 5p.", "The remaining notes are on the crystal's structure and ground state.", "Pr is calculated as trivalent, with its 4f electrons held in the core, so their moment and levels are left out. Its PAW file is pslibrary's, regenerated with an added f projector that was set by agreement with VASP.", "Pr's filled 4f level can really lie above the anions' bands, and narrow the gap greatly.", "The gap in r²SCAN is usually too narrow, unless a real 4f level lies inside it.", "The ground state's values with spin–orbit coupling are our DFT code's without it, plus the changes that VASP finds in r²SCAN, since our DFT code can't add it with our PAW files that hold 4f electrons in the core."], "values": {"filled_shells": {"Pr 5d": {"electrons_per_atom": 1.2, "centre_eV": -2.2, "lower_mark_eV": -3.8, "upper_mark_eV": -1.0}, "Sb 5s": {"electrons_per_atom": 0.7, "centre_eV": -7.82, "lower_mark_eV": -10.8, "upper_mark_eV": -5.5}, "Sb 5p": {"electrons_per_atom": 1.1, "centre_eV": -4.39, "lower_mark_eV": -6.2, "upper_mark_eV": -3.0}, "O 2p": {"electrons_per_atom": 4.9, "centre_eV": -1.84, "lower_mark_eV": -4.2, "upper_mark_eV": -0.6}}, "shares_within_0.3_eV_of_the_valence_band_top_percent": {"O 2p": 94, "Pr 5d": 2, "the rest": 4}, "shares_within_0.3_eV_of_the_conduction_band_bottom_percent": {"Sb 5s": 28, "O 2p": 25, "Pr 5d": 17, "the rest": 29}, "shares_of_the_highest_filled_state_percent": {"O 2p": 96, "Pr 5d": 1, "the rest": 4}, "shares_of_the_lowest_empty_state_percent": {"Sb 5s": 27, "O 2p": 23, "Pr 5d": 15, "the rest": 36}}, "structure": {"cell": {"a": 11.05, "b": 7.595, "c": 7.716}, "sites": [["Pr", "4a", 0, 0, 0], ["Pr", "8g", 0.226, 0.2959, 0.25], ["Sb", "4b", 0, 0.5, 0], ["O", "4c", 0, 0.4221, 0.25], ["O", "8g", 0.1314, 0.0219, 0.25], ["O", "16h", 0.125, 0.3158, 0.5346]], "relaxed_in": "r²SCAN", "starting_structure": "a calculated one from the Materials Project"}, "ground_state": {"method": "r²SCAN", "program": "our DFT code", "energy_above_hull_meV_per_atom": 0, "magnetic_order_without_4f_moments": "none"}, "run_times": {"this_property": ["Our DFT code, r²SCAN single point with density of states (22 atoms, 4×4×4 k-mesh, 567-point k-mesh for the density of states): 34 s on 16 vCPUs (AMD EPYC)."]}}